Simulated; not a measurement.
{"formula": "MnAu3", "space_group": "I4/mmm", "property": "Bader charges", "method": {"name": "r²SCAN, with Bader's analysis of the density", "program": "our DFT code", "known_error": "In our tests on over 100 crystals, our DFT code's and VASP's mean charges of an element differed by 0.01 e in the median, and by about 0.3 e at most, in perchlorates, where our DFT code's match a calculation with all the electrons."}, "notes": ["A Bader charge is not an oxidation state: in a salt it's usually smaller, and in an alloy it also counts how the atoms share the space.", "Our own script averages the atoms' charges, and gives any maximum of the density on a bond between two like atoms of a non-metal or metalloid to those atoms.", "Electrons between the atoms, as in an electride, count as an atom's unless the density has a maximum there.", "The values leave out spin–orbit coupling.", "The remaining notes are on the crystal's structure and ground state.", "r²SCAN can give a metal moments that are too large, or that the real one lacks, and can choose the wrong order."], "caution": "The crystal's structure or ground state is in some doubt; see the notes after the results.", "structure": {"cell": {"a": 4.091, "c": 8.123}, "sites": [["Mn", "2a", 0, 0, 0], ["Au", "2b", 0, 0, 0.5], ["Au", "4d", 0, 0.5, 0.25]], "relaxed_in": "r²SCAN", "starting_structure": "a calculated one from the Alexandria database"}, "values": {"mean_charges_e": {"Mn": 1.08, "Au": -0.36}, "mean_basin_volumes_Å3": {"Mn": 11.2, "Au": 18.9}}, "ground_state": {"method": "r²SCAN", "program": "our DFT code", "energy_above_hull_meV_per_atom": 16, "magnetic_order": "antiferromagnetic"}, "notes_on_the_results": {"notes": ["The remaining notes are on the crystal's structure and ground state.", "Another structure of this formula, one from OQMD in space group Pmmn, lies 6 meV per atom below the crystal.", "In its magnetic order, a distortion strains the crystal by up to 0.5%, which is averaged out in the structure that is given."]}, "run_times": {"this_property": ["Our DFT code, r²SCAN single point with Bader charges (8 atoms, 1,600 k-points, spin-polarised): 75 s on 16 vCPUs (Intel Xeon)."]}}